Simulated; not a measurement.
{"formula": "C5H5F3N2O3", "space_group": "P2_1/c", "property": "band gap", "method": {"name": "HSE06, without phonons or spin–orbit coupling, but for the values that name the coupling", "program": "dft", "known_error": "In our tests on crystals of molecules or rare-gas atoms, HSE06's gap was 2 to 4.6 eV narrower than our G₀W₀'s and 3.8 narrower than one measured band gap, though 0.3 above one edge of absorption."}, "notes": ["HSE06's band edges were sought on its k-mesh, at points where the ground state's bands lie at or near their edges, and where its own levels pointed to a narrower gap. So a place that symmetry doesn't fix is usually taken from those bands, and is only rough.", "Coordinates of k are in the reciprocal axes of the conventional cell."], "values": {"band_gap_eV": 4.53, "gap_type": "indirect, but nearly direct", "valence_top_at": "zone-boundary point k = (0.5, 0, 0)", "conduction_bottom_at": "near k = (0.5, 0.4, 0)", "least_direct_gap_eV": 4.55, "least_direct_gap_at": "near k = (0.5, 0.33, 0)", "band_gap_with_spin_orbit_eV": 4.53}, "structure": {"cell": {"a": 4.891, "b": 7.003, "c": 20.056, "beta": 93.71}, "sites": [["C", "4e", 0.0169, 0.2439, 0.0547], ["C", "4e", 0.0566, 0.1046, 0.3133], ["C", "4e", 0.1267, 0.5691, 0.8552], ["C", "4e", 0.3221, 0.6943, 0.84], ["C", "4e", 0.3592, 0.6348, 0.3794], ["H", "4e", 0.1837, -0.0061, 0.5813], ["H", "4e", 0.1877, 0.4936, 0.4585], ["H", "4e", 0.4208, 0.7087, 0.5884], ["H", "4e", 0.4481, 0.6711, 0.7986], ["H", "4e", 0.4437, 0.1736, 0.4658], ["O", "4e", 0.1693, 0.2171, 0.0088], ["O", "4e", 0.4125, 0.6676, 0.0654], ["O", "4e", 0.4665, 0.0122, 0.1294], ["N", "4e", 0.0362, 0.0953, 0.593], ["N", "4e", 0.1792, 0.6158, 0.4298], ["F", "4e", 0.0337, 0.2618, 0.3505], ["F", "4e", 0.1888, 0.5768, 0.2202], ["F", "4e", 0.2401, 0.1377, 0.2685]], "relaxed_in": "r²SCAN+rVV10", "starting_structure": "a measured one from the Crystallography Open Database"}, "ground_state": {"method": "r²SCAN+rVV10", "program": "dft", "energy_above_hull_meV_per_atom": 155, "band_gap_eV": 3.63, "magnetic_order": "none"}, "notes_on_the_results": {"notes": ["Spin–orbit coupling doesn't change the gap in r²SCAN on this structure, and so is taken not to change HSE06's.", "The remaining notes are on the crystal's structure and ground state.", "Its volume ends 7% smaller than in the measured structure from which it began. The calculation leaves out thermal and zero-point expansion."]}, "run_times": {"this_property": ["HSE06 single point with band energies (72 atoms, 12 k-points, bands at 8 k-points): 34 s on 32 vCPUs (Intel Xeon).", "r²SCAN single point, 2 runs (72 atoms): 20 s (18 k-points) and 28 s (60 k-points) on 16 vCPUs (Intel Xeon).", "r²SCAN single point with band energies, 2 runs (72 atoms, 18 k-points): 42 s (bands at 32 k-points) and 50 s (bands at 58 k-points) on 16 vCPUs (Intel Xeon).", "r²SCAN+SOC single point with band energies (72 atoms, 18 k-points, with a search for the band edges over many further k-points): 51 s on 16 vCPUs (Intel Xeon).", "Together these used 69 vCPU-minutes.", "Of these, the runs added for a study of the band edges with spin–orbit coupling (methods run: r²SCAN, r²SCAN+SOC) used 51 vCPU-minutes.", "A calculation may also rest on runs that weren't added for it."]}}